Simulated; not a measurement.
{"formula": "Fe4CoB2P", "space_group": "I4/mcm", "property": "relaxed structure and formation energy", "method": {"name": "r²SCAN", "program": "dft", "known_error": "On magnetic metals in our tests, it missed measured formation enthalpies by 0.08 eV per atom and volumes by 2% on average."}, "notes": ["A learned potential took the relaxation's first steps, and DFT finished it. No distortion of lower symmetry was looked for, except any that an order of spins or orbitals brings, so the crystal may be unstable against one.", "The hull is built from a list of measured and predicted phases of these elements, in the same method. Most of those were relaxed by a learned potential and then loosely by DFT, which in a few left the potential's cell as it was.", "In our tests the cohesive energies of 22 transition metals missed by 0.4 eV per atom on average, and a compound carries its elements' errors in proportion.", "The states at the Fermi level are averaged over about 0.1 eV.", "Our list of phases has no other structure of this formula, so none was compared.", "r²SCAN puts the magnetic metals Cr, Fe and Co too low in energy beside many of their compounds, so one that has been made can seem unstable, most of all where that element is among its competing phases. In our tests, the formation energies of CoSb, Co₂P, Zr₂Co, HfCo₂, FeGe, FeSi and Cr₃Si lay about 0.1 to 0.2 eV per atom above measured ones, but those of Pt's alloys with Cr or Fe (CrPt₃, FePt, FePt₃ and Fe₃Pt) lay about as far below.", "r²SCAN can give a metal moments that are too large, or that the real one lacks, and can choose the wrong order."], "structure": {"cell": {"a": 5.398, "c": 10.39}, "sites": [["Fe", "16l", 0.1682, 0.6682, 0.14], ["Co", "4c", 0, 0, 0], ["B", "8h", 0.3794, 0.8794, 0], ["P", "4a", 0, 0, 0.25]], "relaxed_in": "r²SCAN", "before_relaxation": {"source": "a calculated one from the Materials Project", "space_group": "I4/mcm", "cell": {"a": 5.352, "c": 10.464}, "sites": [["Fe", "16l", 0.1688, 0.6688, 0.1403], ["Co", "4c", 0, 0, 0], ["B", "8h", 0.3787, 0.8787, 0], ["P", "4a", 0, 0, 0.25]]}}, "values": {"formation_energy_eV_per_atom": -0.262, "energy_above_hull_meV_per_atom": 59, "cohesive_energy_eV_per_atom": 5.16, "band_gap_eV": 0.0, "states_at_fermi_level_per_eV_per_atom": 0.79, "unenhanced_sommerfeld_coefficient_mJ_per_K2_per_mol_of_atoms": 1.86, "density_g_per_cm3": 7.35, "volume_Å3_per_atom": 9.46, "magnetic_order": "ferromagnetic", "kind_of_order_is_decided_in_this_method": true, "net_moment_μB_per_formula_unit": 9.38, "dimensions_of_bonding": 3, "is_polar": false, "nearest_neighbours_Å": {"B–B": 1.84, "Co–B": 2.15, "Fe–B": 2.15, "Fe–P": 2.31}, "neighbours": {"Fe": "3 B (2 at 2.15 and 1 at 2.17 Å), 2 P at 2.31 Å, 2 Co at 2.48 Å and 9 Fe at 2.57 to 2.92 Å", "Co": "4 B at 2.15 Å, 8 Fe at 2.48 Å and 2 P at 2.60 Å [CoB₄P₂ octahedron]", "B": "1 B at 1.84 Å, 6 Fe (4 at 2.15 and 2 at 2.17 Å) and 2 Co at 2.15 Å", "P": "8 Fe at 2.31 Å and 2 Co at 2.60 Å"}, "shortest_distances_of_other_pairs_Å": {"Co–Co": 3.82}, "lowest_mixture_of_other_formulas": [{"formula": "Fe3B2", "space_group": "P4/mbm", "share_of_atoms": 0.625, "formation_energy_eV_per_atom": -0.254, "structure_is_from": "OQMD"}, {"formula": "FeCoP", "space_group": "Pnma", "share_of_atoms": 0.375, "formation_energy_eV_per_atom": -0.432, "structure_is_from": "the Materials Project"}], "energy_above_that_mixture_meV_per_atom": 59}, "measured": ["Measured on Fe4CoPB2 (alloy, tetragonal Cr5B3 type, I4/mcm): saturation moment per atom 0.8387 μB (5 K, SQUID magnetometry)."], "notes_on_the_results": {"notes": ["The formation energy is relative to ferromagnetic bcc Fe, ferromagnetic fcc Co (lower in r²SCAN than its usual form), α-rhombohedral B and black P (measured enthalpies start from red P or else from white P, which lies higher).", "The relaxed crystal is itself among the listed phases, one from the Materials Project, and the Materials Project or the COD lists a sample in its space group."]}, "run_times": {"relaxation_and_ground_state": ["r²SCAN single point, 6 runs (16 atoms): from 16 s (288 k-points, light settings) to 67 s (245 k-points, spin-polarised, light settings) on 4 vCPUs, summing to 5.0 min.", "r²SCAN single point, 18 runs (spin-polarised): from 18 s (32 atoms, 144 k-points, light settings) to 63 s (16 atoms, 288 k-points, light settings) on 16 vCPUs (AMD EPYC), summing to 10 min.", "r²SCAN relaxation, 4 runs (spin-polarised): from 52 s (16 atoms, 245 k-points, 9 steps) to 4.2 min (32 atoms, 128 k-points, 8 steps) on 16 vCPUs (AMD EPYC), summing to 9.5 min.", "r²SCAN single point with band energies (16 atoms, 600 k-points, bands at 153 k-points, spin-polarised): 45 s on 16 vCPUs (AMD EPYC).", "Together these used 5.8 vCPU-hours."]}}